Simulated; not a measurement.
{"film": "amorphous In–Ga oxide (In:Ga = 1:5)", "defect": "an oxygen vacancy", "method": "Plane-wave PAW DFT in VASP 6.6.1, with the potentials In_d, Ga_d_GW, Zn, O and H, at 450 eV, in a periodic amorphous cell of about 72 metal atoms, made self-consistent at the one k-point (¼, ¼, ¼). Each run begins with a rough one in PBEsol, which in a charged cell gives a BRMIX warning, as it starts from neutral atoms. Every run is a single point at a structure that r²SCAN relaxed in our DFT code, in a cell that a learned potential had quenched. A defect's structure is a minimum from a search about one site. It needn't be the lowest there, nor its charge the stable one. The cell has one defect for about 100 O, and a uniform background cancels any charge. Its O are matched to the perfect film's by the least movement, which also names any vacant site, and a distance from the defect is from the nearest of that site and its H. r²SCAN and LAK are meta-GGAs, and HSE06 is a screened hybrid. A quadrupole coupling, as NMR sees it, is C_Q = eQV_zz/h, where V_zz is the largest principal value in size of the electric field gradient at the nucleus, with the atoms at rest and no spin. η is that tensor's asymmetry, from 0 to 1, and near 1 the sign of C_Q means little. Q is 2.85783 for ²H, −25.58 for ¹⁷O, 772 for ¹¹⁵In, 107 for ⁷¹Ga and 122 for ⁶⁷Zn, in mb (Pyykkö, Mol. Phys. 116, 1328, 2018), the last good to 8%. The cores are frozen, so their polarisation is left out. The atoms described are any H, any hydroxyl's O, the nearest metal to any H on metal and, where electrons are trapped, the nearby metal or pair of metals whose spheres gain most s electrons in r²SCAN. Beside an H, those must also match the metals that hold the electrons in our DFT code. If that leaves no O or no metal, the most changed one is added, which is that within 4 Å whose 1s level the defect moves most, up or down. In, Ga and Zn count as bonded to O within 2.65, 2.35 and 2.5 Å, and to H within 2.45, 2.2 and 2.25, and H to O within 1.3.", "film's_making": "The film is modelled by 8 cubic, periodic and stoichiometric cells of 180 atoms, with no surface and no hydrogen of their own. A learned potential cooled each from a melt, at 10 K/ps from 1,900 to 700 K, at no pressure. r²SCAN relaxed the cells to zero pressure, though a cube keeps a shear stress of about 1 GPa, and aged them: it put a vacancy (neutral, and +2) or a proton at each O, or a hydride beside each metal atom, relaxed, undid that and relaxed again, and kept any form that was over 0.04 eV lower with no O–O or metal–metal bond. A wider search can still find lower ones. A sputtered or ALD film isn't made so, and its structure may differ.", "known_errors": "Against PySCF's r²SCAN with all electrons in 11 small molecules, the gradients at In, Ga and Zn were on average 10 to 12% too small with the usual potentials, and 2 to 4% with semicore ones, which free the next s and p shells. With either they were about 4% too small at O, and 3% too large at H. In four cells of amorphous InGaZnO₄, semicore potentials raised In's by 10%, Ga's by 9% and Zn's by 4%. No value here is corrected for that. In five defects' cells with the usual potentials, a cutoff of 600 eV or four k-points moved an element's in r²SCAN by under 1% on average. No larger cell was tried, and no second code has repeated a film.", "lab_check": "Against seven measured couplings of Zn, Ga and O in crystalline oxides and hydroxides, r²SCAN's median miss was 20%, which misses our bar of 15%, LAK's 20% and HSE06's 18%. r²SCAN's were 20 to 26% too small at three Ga, 43% at the one Zn, and up to 17% too large at three O. With semicore potentials, which we tried afterwards, its median miss was 18%. We found none at In or H, or in a film.", "series": "Quadrupole couplings: oxygen vacancies in amorphous In–Ga oxide (In:Ga = 1:5)", "cell": {"name": "cell 3, site 161", "atoms_with_no_defect": "In12 Ga60 O108", "side_Å": 13.06, "film's_density_g/cm³": 5.5}, "charge": "+2", "metals_about_the_vacant_site_in_the_perfect_film": "Ga3", "atoms_within_4_Å_of_the_defect_or_described_below,_by_their_numbers_in_this_cell,_xyz_in_Å": "the vacant site: 0.00 0.00 0.00; O 132: 0.32 -1.35 -0.33; Ga 46: 1.82 -0.42 -0.07; Ga 70: -0.55 -0.94 -1.87; O 81: -0.01 1.48 -1.90; O 83: 2.05 1.40 -0.22; O 80: 0.59 0.90 2.31; Ga 18: -1.11 1.67 1.90; Ga 56: 0.86 2.73 -0.83; O 157: -2.19 -0.07 -2.14; O 106: -0.42 2.94 0.74; O 112: -1.87 -1.90 1.84; O 122: -2.88 0.87 1.34; O 148: 2.97 -0.49 1.45; Ga 64: -1.73 1.80 -2.23; O 109: 0.75 -0.96 -3.24; O 168: 2.96 -1.36 -1.29; In 11: 2.64 1.65 1.78; O 91: -1.09 -2.72 -2.17; Ga 31: -0.42 -2.66 2.69; O 129: 1.39 -2.73 2.40; Ga 60: -2.81 -0.53 2.65; O 78: -1.62 0.62 3.52; O 89: -2.74 2.70 -0.96", "about_this_form": ["A wider search in r²SCAN has since found a lower form at this site and charge.", "The perfect film here is a lower form of the cell, to which the search for this defect led.", "The film doesn't go back once this defect is undone, so its changes include a lasting rearrangement."], "nuclei": [{"nucleus": "¹⁷O of atom 81", "is": "the most changed O within 4 Å", "neighbours_(and_how_many_O_each_metal_has)": "Ga at 1.78 Å (4 O), Ga at 1.86 Å (5 O)", "from_the_defect_Å": 2.41, "in_the_perfect_film": "Ga at 1.87 Å (4 O), Ga at 1.88 Å (4 O), Ga at 1.90 Å (4 O)", "moved_from_there_Å": 0.71, "in_the_perfect_film_in_r²SCAN": {"C_Q_MHz": 6.35, "η": 0.63}, "C_Q_MHz": {"r²SCAN": 4.28, "LAK": 3.92, "HSE06": 4.49}, "η": {"r²SCAN": 0.62, "LAK": 0.62, "HSE06": 0.63}}, {"nucleus": "⁷¹Ga of atom 56", "is": "the most changed metal within 4 Å", "neighbours": "O at 1.86, 1.89, 1.91, 2.03 and 2.08 Å; nearest metal Ga at 3.03 Å", "from_the_defect_Å": 2.99, "in_the_perfect_film": "O at 1.83, 1.83, 1.86 and 1.88 Å; nearest metal Ga at 2.91 Å", "moved_from_there_Å": 0.38, "in_the_perfect_film_in_r²SCAN": {"C_Q_MHz": -17.2, "η": 0.17}, "C_Q_MHz": {"r²SCAN": -21.1, "LAK": -21.4, "HSE06": -21.8}, "η": {"r²SCAN": 0.46, "LAK": 0.46, "HSE06": 0.48}}], "other_atoms_within_4_Å": {"columns": "the atom (and its neighbours), its distance from the defect in Å, C_Q in MHz in the perfect film in r²SCAN, the same here in r²SCAN, LAK and HSE06, and η here in r²SCAN", "rows": ["O 132 (Ga2, was InGa2) 1.42 4.55 4.31 4.04 4.47 0.82", "Ga 46 (4 O, was 5 O) 1.87 10.0 -26.6 -26.6 -27.9 0.58", "Ga 70 (4 O, was 5 O) 2.16 23.1 -15.2 -15.3 -16.0 0.71", "O 83 (InGa2) 2.50 4.30 -4.38 -4.18 -4.50 0.97", "O 80 (InGa2) 2.55 4.71 3.57 3.30 3.79 0.30", "Ga 18 (5 O, was 4 O) 2.76 -12.6 27.5 27.7 28.3 0.62", "O 157 (Ga3) 3.06 3.61 4.91 4.58 5.10 0.33", "O 106 (InGa3, was InGa2) 3.06 4.14 -2.20 -2.15 -2.22 0.77", "O 112 (InGa2) 3.24 5.58 5.99 5.60 6.18 0.32", "O 122 (Ga3) 3.29 5.39 5.73 5.43 5.87 0.39", "O 148 (InGa2) 3.34 4.29 -3.86 -3.71 -3.94 0.96", "Ga 64 (4 O) 3.35 -15.5 -25.3 -25.2 -26.4 0.59", "O 109 (Ga3) 3.46 5.10 5.89 5.55 6.05 0.47", "O 168 (Ga3) 3.50 5.94 5.97 5.57 6.17 0.66", "In 11 (6 O) 3.59 97 -223 -222 -234 0.35", "O 91 (InGa2) 3.65 5.07 5.23 4.87 5.45 0.15", "Ga 31 (4 O, was 5 O) 3.81 -14.1 -27.2 -27.2 -28.2 0.40", "O 129 (Ga3) 3.89 4.46 5.15 4.85 5.28 0.93", "Ga 60 (4 O, was 5 O) 3.90 8.7 19.3 19.4 19.9 0.16", "O 78 (InGa3, was InGa2) 3.92 3.96 -2.18 -2.03 -2.29 0.58", "O 89 (InGa2) 3.97 5.48 5.37 5.09 5.52 0.29"]}, "run_times": ["r²SCAN ground state, with core levels and field gradients, in VASP, 2 runs (179 to 180 atoms): 781 to 807 s each on 16 vCPUs (AMD EPYC, Intel Xeon).", "LAK ground state, with core levels and field gradients, in VASP (179 atoms): 894 s on 16 vCPUs (Intel Xeon).", "HSE06 ground state, with core levels and field gradients, in VASP (179 atoms): 3,233 s on 16 vCPUs (AMD EPYC)."]}